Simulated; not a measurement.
{"material": "amorphous SiO₂/largely crystalline HfO₂ with an oxide layer of 50% Bi and 50% La", "family": "dipole layers between amorphous silica and largely crystalline hafnia", "design": {"dopant": "La", "codopant": "Bi", "share": 50}, "added_cations_1e14_per_cm2": {"Bi": 3.63, "La": 3.63}, "method": "Learned potentials made this structure. NEP89 quenched the two films, and PET-MAD relaxed them, and then, with every mass set to 25 u, melted the middle of the stack at 5000 K, held it at 3200 K for 4.5 ps, cooled it to 1400 K in 9 ps and then to 100 K, and relaxed it. r²SCAN at 500 eV (PAW, Γ point, dipole correction) then relaxed it for up to 12 steps, towards 0.12 eV/Å. Atoms tagged 0 stayed where the potentials put them, and those tagged 2 moved as one body. The undoped stacks' and crystalline oxides' values were calculated beforehand in the DFT code, with the same PAW files. A threshold shift is the vacuum step of a blank, which is the same stack with a layer of HfO₂, less this stack's.", "check_against_measurements": "This method missed its check: for six elements, differences between mean shifts were 0.32 V off, where 0.25 was allowed and predicting no change gives 0.44. That supports a large change's direction, and not its size. The other quantities are unchecked. No measured shift was compared for Bi.", "limits": "There is no silicon channel, gate metal or fixed charge, and the layer was put at the interface by hand. The potentials have no explicit long-range electrostatics. PET-MAD's energies favour large dipoles more than r²SCAN's do, so it probably exaggerates differences between layers. The slab's free faces can set its gap. The melt's height is fixed by an assumed volume for each oxide, which the added thickness mostly repeats.", "note": "This is one small glass. Its step scatters from glass to glass by 0.6 to 1.2 V, depending on the layer, so only the mean of many is a prediction. A state's shares are as the DFT code divides it among the atoms, and another division would give other shares.", "zero_of_the_shifts": "The blank only adds HfO₂ to HfO₂, which should shift nothing, yet its vacuum step lies 0.26 ± 0.05 V from that of the stack with no layer, for an unknown cause. So the zero of these shifts is unsure by about that much, and those from the blank were mostly more negative than the measured ones.", "threshold_shift_of_all_cells_V": {"mean": -0.727, "standard_error": 0.077, "cells": 128, "mean_from_the_stack_with_no_layer": -0.463}, "r2SCAN": {"vacuum_step_hafnia_less_silica_eV": 0.116, "slab_gap_eV": 3.481, "highest_filled_state_shares": {"O": 0.81, "Si": 0.01, "Hf": 0.01, "Bi": 0.15, "La": 0.02}, "lowest_empty_state_shares": {"O": 0.49, "Si": 0.02, "Hf": 0.06, "Bi": 0.33, "La": 0.1}, "threshold_shift_V": -1.544, "largest_force_left_eV_per_angstrom": 0.087, "dopants": {"Bi": {"effective_coordination_number": 3.49, "oxygen_bond_angstrom": 2.168, "share_of_its_oxygens_on_Si": 0.57, "share_of_its_oxygens_on_Hf": 0.29}, "La": {"effective_coordination_number": 5.81, "oxygen_bond_angstrom": 2.419, "share_of_its_oxygens_on_Si": 0.23, "share_of_its_oxygens_on_Hf": 0.68}}, "Si_O_Si_bridges": 43, "oxygens_on_one_Si": 10, "O_O_bonds": 0}, "structure_from_the_learned_potentials": {"cell_angstrom": [10.5, 10.5, 30.0], "elements": "O Si Si Si O O O Si O O O Si Si O Si O Si Si Si O Si O O Si O O O Si Si O O O O O Si O O Si O O Si O O O O Si O O Si O O O O Si O Si O O O Si Si O O Si O O O O O O O O O O O O O O O Hf O O O Hf O O O Hf O O Hf O Hf O O O O Hf O O O Hf O O Hf O O Hf Hf Hf O O O Hf O Hf O O O O O Hf Hf Hf Hf O O O Hf Hf O O Hf O O O Hf Hf Hf O Hf O O O Bi O La O O O Bi O O La La O La Bi O O Bi O O O", "tags": "00111100000110111001000110100110001110100111110011010100111110001101111012212111111212121221211121122221122121122121221212122111122212221121222111111111111111111111", "positions_angstrom": [[3.377, 3.662, 6.094], [4.443, 4.417, 7.078], [7.229, 6.671, 9.213], [2.042, 10.187, 15.252], [7.626, 9.896, 11.636], [8.915, 5.76, 14.084], [4.053, 10.207, 8.542], [3.452, 9.07, 7.539], [10.32, 10.194, 5.907], [0.429, 7.787, 7.19], [9.6, 4.135, 7.405], [3.359, 9.263, 12.621], [4.564, 0.275, 9.973], [0.727, 4.237, 5.45], [2.177, 3.78, 13.702], [3.852, 1.704, 10.039], [0.67, 7.828, 11.591], [1.226, 7.245, 8.539], [0.24, 4.218, 8.524], [0.654, 4.314, 13.924], [5.361, 7.169, 7.022], [0.87, 9.965, 8.362], [9.397, 2.346, 5.416], [8.379, 8.46, 11.352], [0.848, 1.192, 10.254], [4.699, 8.564, 6.635], [7.944, 2.098, 10.904], [9.644, 3.925, 5.818], [10.428, 0.563, 9.037], [2.028, 8.539, 12.046], [8.964, 0.092, 9.591], [4.219, 6.012, 6.955], [7.773, 5.666, 8.049], [6.551, 6.678, 6.03], [1.222, 2.416, 11.308], [4.586, 3.905, 11.143], [9.872, 3.776, 9.812], [0.819, 9.331, 6.862], [2.142, 2.465, 12.677], [2.749, 7.837, 8.377], [1.814, 3.294, 6.296], [8.216, 7.832, 9.829], [2.843, 10.296, 13.787], [2.376, 8.747, 15.948], [6.056, 5.494, 12.983], [0.013, 5.823, 13.892], [6.019, 4.172, 6.685], [0.948, 5.666, 8.635], [7.664, 0.559, 10.463], [6.184, 0.457, 9.824], [9.992, 1.498, 7.784], [9.888, 8.797, 11.833], [1.41, 1.772, 5.886], [3.658, 3.294, 10.0], [2.364, 9.515, 6.411], [7.235, 5.285, 6.54], [4.253, 8.117, 13.349], [2.054, 3.512, 10.393], [0.711, 7.699, 9.993], [9.051, 3.278, 11.122], [7.349, 5.741, 12.055], [4.112, 3.984, 8.602], [5.928, 7.349, 8.55], [10.37, 1.303, 6.202], [6.719, 5.833, 10.506], [10.402, 9.536, 18.798], [1.483, 3.366, 7.894], [8.438, 8.587, 15.537], [4.141, 9.956, 11.34], [8.384, 4.52, 11.864], [0.42, 6.448, 12.396], [8.346, 4.826, 5.423], [1.613, 1.423, 20.968], [3.367, 5.315, 22.766], [10.366, 0.064, 22.763], [8.744, 1.445, 20.81], [6.866, 7.842, 22.576], [0.015, 4.253, 18.735], [6.976, 6.657, 18.934], [3.436, 8.033, 20.445], [5.08, 6.747, 20.902], [0.218, 1.608, 18.834], [3.083, 5.044, 13.224], [10.367, 3.841, 24.152], [1.598, 9.182, 20.777], [8.615, 2.547, 24.523], [10.499, 6.826, 18.912], [1.616, 1.178, 23.046], [5.135, 3.912, 20.242], [5.116, 7.8, 24.531], [3.367, 3.84, 24.148], [8.616, 9.196, 20.641], [5.118, 1.177, 23.046], [6.871, 9.531, 18.877], [1.59, 6.703, 21.006], [7.114, 1.918, 15.173], [3.365, 2.588, 22.562], [8.57, 0.163, 19.162], [4.976, 1.413, 20.856], [1.62, 4.987, 24.582], [3.366, 0.062, 22.76], [8.616, 6.433, 23.063], [1.616, 2.547, 24.516], [7.326, 3.961, 18.381], [1.58, 5.5, 19.413], [8.617, 10.244, 24.58], [10.367, 5.317, 22.77], [6.82, 8.02, 20.41], [10.366, 9.097, 24.158], [1.657, 0.132, 19.406], [2.876, 4.146, 18.544], [5.116, 2.546, 24.518], [10.359, 2.592, 22.564], [8.678, 5.515, 18.992], [5.117, 4.986, 24.581], [10.326, 8.118, 20.51], [10.358, 7.844, 22.577], [8.614, 7.801, 24.538], [0.738, 6.666, 15.056], [6.865, 2.59, 22.563], [8.649, 4.021, 20.566], [8.616, 1.18, 23.048], [6.904, 2.991, 20.465], [5.119, 6.429, 23.059], [6.868, 3.839, 24.151], [3.148, 1.574, 18.877], [5.132, 9.217, 20.621], [5.409, 0.839, 17.125], [5.077, 0.169, 19.145], [3.367, 9.095, 24.155], [6.868, 5.315, 22.768], [1.618, 10.242, 24.576], [10.387, 2.865, 20.432], [5.115, 10.242, 24.577], [1.614, 7.801, 24.53], [8.618, 4.988, 24.584], [6.919, 2.282, 17.152], [3.386, 2.86, 20.42], [6.867, 9.095, 24.157], [1.633, 3.974, 20.791], [1.617, 6.43, 23.06], [6.867, 0.062, 22.763], [3.364, 7.84, 22.574], [8.706, 6.667, 20.851], [7.508, 6.654, 15.472], [3.083, 6.771, 18.873], [10.458, 8.036, 16.715], [2.607, 0.899, 16.176], [5.041, 6.747, 16.345], [8.854, 6.14, 17.008], [3.396, 6.996, 15.122], [3.337, 9.546, 18.926], [7.802, 7.298, 12.311], [1.567, 2.816, 17.195], [5.044, 5.391, 18.252], [8.538, 0.882, 17.194], [8.638, 0.275, 14.956], [4.353, 5.858, 11.762], [2.718, 3.337, 15.155], [10.256, 2.661, 12.0], [4.573, 1.872, 15.342], [6.844, 1.529, 19.116], [5.23, 3.418, 16.638], [0.42, 10.284, 15.234]]}, "structure_after_r2SCAN": {"cell_angstrom": [10.5, 10.5, 30.0], "elements": "O Si Si Si O O O Si O O O Si Si O Si O Si Si Si O Si O O Si O O O Si Si O O O O O Si O O Si O O Si O O O O Si O O Si O O O O Si O Si O O O Si Si O O Si O O O O O O O O O O O O O O O Hf O O O Hf O O O Hf O O Hf O Hf O O O O Hf O O O Hf O O Hf O O Hf Hf Hf O O O Hf O Hf O O O O O Hf Hf Hf Hf O O O Hf Hf O O Hf O O O Hf Hf Hf O Hf O O O Bi O La O O O Bi O O La La O La Bi O O Bi O O O", "tags": "00111100000110111001000110100110001110100111110011010100111110001101111012212111111212121221211121122221122121122121221212122111122212221121222111111111111111111111", "positions_angstrom": [[3.377, 3.662, 6.094], [4.443, 4.417, 7.078], [7.244, 6.679, 9.203], [2.572, 10.305, 15.176], [7.653, 9.858, 11.605], [9.23, 5.825, 14.068], [4.053, 10.207, 8.542], [3.452, 9.07, 7.539], [10.32, 10.194, 5.907], [0.429, 7.787, 7.19], [9.6, 4.135, 7.405], [3.512, 9.23, 12.529], [4.634, 0.272, 9.935], [0.727, 4.237, 5.45], [2.378, 3.805, 13.612], [3.891, 1.681, 10.047], [0.76, 7.859, 11.585], [1.226, 7.245, 8.539], [0.24, 4.218, 8.524], [0.866, 4.308, 13.984], [5.361, 7.169, 7.022], [0.87, 9.965, 8.362], [9.397, 2.346, 5.416], [8.42, 8.426, 11.355], [0.834, 1.205, 10.254], [4.699, 8.564, 6.635], [8.019, 2.057, 10.933], [9.644, 3.925, 5.818], [10.428, 0.563, 9.037], [2.062, 8.692, 12.021], [8.98, 0.059, 9.568], [4.219, 6.012, 6.955], [7.773, 5.666, 8.049], [6.551, 6.678, 6.03], [1.268, 2.421, 11.302], [4.651, 3.888, 11.117], [9.872, 3.787, 9.818], [0.819, 9.331, 6.862], [2.22, 2.451, 12.638], [2.749, 7.837, 8.377], [1.814, 3.294, 6.296], [8.237, 7.829, 9.816], [3.28, 10.353, 13.676], [2.869, 8.826, 15.816], [6.03, 5.506, 12.922], [0.314, 5.86, 13.858], [6.019, 4.172, 6.685], [0.948, 5.666, 8.635], [7.701, 0.536, 10.456], [6.245, 0.484, 9.764], [9.992, 1.498, 7.784], [9.925, 8.764, 11.843], [1.41, 1.772, 5.886], [3.701, 3.273, 10.007], [2.364, 9.515, 6.411], [7.235, 5.285, 6.54], [4.34, 7.978, 13.151], [2.089, 3.499, 10.364], [0.745, 7.734, 9.983], [9.082, 3.28, 11.149], [7.339, 5.714, 12.025], [4.112, 3.984, 8.602], [5.928, 7.349, 8.55], [10.37, 1.303, 6.202], [6.763, 5.803, 10.467], [10.993, 9.747, 18.6], [1.483, 3.366, 7.894], [8.972, 8.841, 15.32], [4.297, 9.854, 11.23], [8.384, 4.494, 11.905], [0.616, 6.43, 12.308], [8.346, 4.826, 5.423], [2.217, 1.645, 20.761], [3.967, 5.542, 22.564], [10.966, 0.291, 22.56], [9.324, 1.68, 20.612], [7.466, 8.07, 22.373], [0.609, 4.463, 18.54], [7.566, 6.896, 18.746], [4.036, 8.252, 20.245], [5.674, 6.972, 20.682], [0.786, 1.8, 18.666], [3.081, 5.128, 13.002], [10.967, 4.068, 23.949], [2.192, 9.407, 20.586], [9.215, 2.775, 24.32], [11.086, 7.036, 18.715], [2.216, 1.405, 22.843], [5.736, 4.131, 20.071], [5.716, 8.027, 24.329], [3.967, 4.067, 23.946], [9.222, 9.442, 20.446], [5.718, 1.404, 22.843], [7.487, 9.761, 18.675], [2.183, 6.928, 20.802], [7.595, 2.125, 14.969], [3.965, 2.816, 22.36], [9.177, 0.405, 18.969], [5.592, 1.64, 20.656], [2.22, 5.215, 24.38], [3.966, 0.289, 22.557], [9.217, 6.66, 22.86], [2.216, 2.774, 24.314], [7.902, 4.2, 18.171], [2.167, 5.714, 19.227], [9.217, 10.471, 24.377], [10.967, 5.544, 22.568], [7.427, 8.262, 20.214], [10.966, 9.324, 23.956], [2.256, 0.331, 19.216], [3.486, 4.356, 18.39], [5.717, 2.773, 24.315], [10.959, 2.82, 22.362], [9.261, 5.743, 18.809], [5.717, 5.214, 24.379], [10.921, 8.341, 20.312], [10.958, 8.071, 22.374], [9.214, 8.028, 24.335], [1.136, 6.79, 14.877], [7.465, 2.818, 22.361], [9.236, 4.248, 20.368], [9.216, 1.408, 22.846], [7.497, 3.2, 20.281], [5.719, 6.656, 22.857], [7.468, 4.067, 23.948], [3.755, 1.782, 18.699], [5.738, 9.445, 20.42], [5.999, 1.034, 16.931], [5.674, 0.388, 18.951], [3.967, 9.323, 23.952], [7.469, 5.543, 22.565], [2.218, 10.47, 24.374], [10.975, 3.09, 20.243], [5.716, 10.47, 24.375], [2.214, 8.028, 24.327], [9.218, 5.216, 24.381], [7.491, 2.528, 16.967], [3.983, 3.081, 20.234], [7.467, 9.322, 23.955], [2.218, 4.196, 20.606], [2.217, 6.657, 22.857], [7.468, 0.29, 22.56], [3.964, 8.068, 22.372], [9.305, 6.901, 20.648], [7.964, 6.955, 15.377], [3.667, 6.983, 18.677], [10.954, 8.243, 16.541], [3.194, 0.991, 16.073], [5.526, 7.022, 16.19], [9.373, 6.416, 16.844], [3.797, 6.994, 15.106], [3.94, 9.755, 18.738], [7.848, 7.25, 12.298], [2.189, 2.976, 17.068], [5.635, 5.619, 18.126], [9.117, 1.162, 16.982], [9.199, 0.531, 14.761], [4.386, 5.901, 11.618], [3.153, 3.435, 14.964], [10.317, 2.702, 12.017], [5.167, 2.03, 15.175], [7.437, 1.756, 18.905], [5.753, 3.609, 16.455], [0.958, 10.442, 15.152]]}, "run_times": ["melt and quench of 2 cells with the learned potential PET-MAD, 64 runs (164 atoms): 2,328 to 7,603 s each on 4 vCPUs (AMD EPYC, Intel Xeon).", "r²SCAN relaxation, 128 runs (164 atoms): 131 to 1,027 s each on 16 vCPUs (AMD EPYC, Intel Xeon).", "HSE06 single point, 4 runs (164 atoms): 417 to 1,067 s each on 16 vCPUs (AMD EPYC, Intel Xeon)."]}